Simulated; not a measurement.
{"formula": "Ca2CrTaO6", "space_group": "P2_1/m", "property": "band gap and magnetic moments under pressure", "method": {"name": "r²SCAN+U (U = 1 eV on Cr), from cells of slightly less and more volume with the shape and atoms relaxed, at 0 K", "program": "dft", "known_error": "In our tests of r²SCAN on nine mostly stiff crystals without moments, the gap's dE/d ln V was on average 1.0 eV from the measured one and its dE/dP 7 meV per GPa, though a soft crystal's error per GPa can be many times that, and those tests say nothing of a magnet's slopes."}, "notes": ["The slopes leave out spin–orbit coupling, which can change them.", "The remaining notes are on the crystal's structure and ground state.", "In our tests on oxides, the gap in r²SCAN with a U missed measured ones by 0.5 eV on average, and was about as often too wide as too narrow.", "r²SCAN+U can choose the wrong magnetic order, or give one to a crystal that really has none."], "caution": "Some of these results are doubtful; see the notes after them.", "structure": {"cell": {"a": 5.394, "b": 7.74, "c": 5.526, "beta": 90.14}, "sites": [["Ca", "2e", 0.011, 0.25, 0.4385], ["Ca", "2e", 0.4936, 0.25, 0.963], ["Cr", "2a", 0, 0, 0], ["Ta", "2d", 0.5, 0, 0.5], ["O", "2e", 0.5864, 0.25, 0.5243], ["O", "2e", 0.914, 0.25, 0.0264], ["O", "4f", 0.2082, 0.0428, 0.7036], ["O", "4f", 0.2976, 0.0443, 0.2102]], "relaxed_in": "r²SCAN+U (U = 1 eV on Cr)", "starting_structure": "a calculated one from the Materials Project"}, "values": {"gap_slope_with_pressure_meV_per_GPa": -2.7, "gap_slope_with_log_volume_eV": 0.49, "least_direct_gap_slope_with_log_volume_eV": null, "log_moment_slope_with_log_volume": 0.21, "hydrostatic_bulk_modulus_GPa": 181}, "ground_state": {"method": "r²SCAN+U", "program": "dft", "energy_above_hull_meV_per_atom": 27, "band_gap_eV": 2.69, "band_gap_with_spin_orbit_eV": 2.65, "magnetic_order": "antiferromagnetic"}, "notes_on_the_results": {"notes": ["With 2% less and more volume (steps of 0.02 in ln V), and the shape and atoms relaxed, in the same magnetic order, the pressure changes by +3.79 and −3.46 GPa, which is a bulk modulus of 181 GPa. Each 1% of volume changes a by 0.35%, b by 0.32% and c by 0.32%, and the angles too.", "The r²SCAN+U gap changes by −13 meV when squeezed and by +7 meV when stretched, so dE/d ln V is 0.49 eV and dE/dP is −2.7 meV per GPa. The two sides differ, so that slope is rough.", "The least direct gap changes by −12 meV when squeezed and by −19 meV when stretched. Those make no single slope. The squeezed side alone gives a dE/d ln V of 0.60 eV and the stretched side −0.97, and neither counts as a result.", "The integral of the spin density's size, which is 0.31 μB per atom, changes by −0.41% when squeezed and by +0.41% when stretched, so d ln m/d ln V is 0.21.", "A slope of under 1 eV in the volume is within the method's error, so even its sign is unsure.", "The remaining notes are on the crystal's structure and ground state.", "The crystal lies 27 meV per atom above another structure of this formula, one from the Materials Project in space group P2_1/c."]}, "run_times": {"this_property": ["r²SCAN+U relaxation in a fixed cell, 7 runs (40 atoms, 90 k-points, spin-polarised): from 40 s (1 step) to 91 s (4 steps) on 16 vCPUs, summing to 7.8 min.", "r²SCAN+U single point with band energies, 3 runs (40 atoms, 90 k-points, spin-polarised): from 49 s to 56 s (both of those: bands at 35 k-points) on 16 vCPUs (AMD EPYC), summing to 2.7 min.", "Together these used 2.8 vCPU-hours."]}}